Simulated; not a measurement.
{"formula": "K6Hg2O", "space_group": "Fm-3m", "property": "plasma frequency and Fermi velocity", "method": {"name": "r²SCAN", "program": "The DFT code and BoltzTraP2 26.3.1", "known_error": "In our tests on 28 metals, its plasma frequencies missed the measured ones by 13% in the median and were mostly too high, most of all in the magnets Fe and FeSn, at 1.7 and 2.6 times the measured."}, "notes": ["BoltzTraP2 interpolated the bands from 165 irreducible k-points. The sums over the Fermi surface are at 300 K, without spin–orbit coupling. The plasma frequency is Drude's, unscreened. All electrons are taken to have one mean free path λ, which isn't calculated. Correlations that make electrons heavier are left out."], "caution": "The crystal's structure or ground state is in some doubt; see the notes after the results.", "values": {"plasma_frequency_eV": 2.28, "rms_fermi_velocity_1e5_m_per_s": 3.57, "resistivity_times_mean_free_path_1e-16_ohm_m2": 34.4}, "structure": {"cell": {"a": 11.213}, "sites": [["K", "24e", 0.2289, 0, 0], ["Hg", "8c", 0.25, 0.25, 0.25], ["O", "4a", 0, 0, 0]], "relaxed_in": "r²SCAN", "starting_structure": "a calculated one from the Alexandria database"}, "ground_state": {"method": "r²SCAN", "program": "dft", "energy_above_hull_meV_per_atom": 38, "magnetic_order": "none"}, "notes_on_the_results": {"notes": ["On their own k-mesh, these sums have 0.61 states per eV and atom at the Fermi level.", "The remaining notes are on the crystal's structure and ground state.", "Spin–orbit coupling takes the ground state's density of states at the Fermi level from 0.59 to 0.43 per eV per atom. So large a change may come from a sharp peak, and is then unreliable."]}, "run_times": {"this_property": ["r²SCAN single point with band energies, 2 runs (9 atoms, 5×5×5 k-mesh): 24 s (bands at 16 k-points) and 31 s (bands at 35 k-points) on 4 vCPUs (Intel Xeon).", "r²SCAN single point with band energies, 5 runs (9 atoms, 5×5×5 k-mesh): from 11 s (bands at 72 k-points) to 33 s (bands at 320 k-points) on 16 vCPUs (Intel Xeon), summing to 1.7 min.", "BoltzTraP2, band interpolation and Boltzmann transport, 4 runs (9 atoms, 4 bands): from 2 s (16 irreducible k-points) to 3 s (165 irreducible k-points) on 4 vCPUs (AMD EPYC), summing to 10 s.", "Together these used 32 vCPU-minutes."]}}